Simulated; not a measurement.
{"formula": "TaMo2O6", "space_group": "P4_2nm", "property": "surface energy and band edges", "of": {"face": "(1 0 1)", "terminations": ["O, with MoO at 0.23 Å beneath it as cut", "O, with Ta at 0.17 Å beneath it as cut"]}, "method": {"name": "r²SCAN+U (U = 2.7 eV on Mo) on a slab", "program": "dft"}, "notes": ["Those differ slightly, which adds to the error of any difference between the runs, and can by itself fail a check.", "The cut breaks 8.0 Mo–O (2.01 to 2.08 Å) and 8.0 Ta–O (1.97 to 1.98 Å) bonds per nm², for the two new faces together.", "The slab's two sides differ, so its energy and stress are their means, and any pair of numbers is in the order of the terminations.", "In the slab, the orbitals that have a U started from the crystal's own filling. The free atoms were slightly shaken. The outer ions' other fillings weren't searched, and one may lie lower.", "The slab is bare and stoichiometric. A learned potential (PET-OMat) chose its cut and starting positions, from which r²SCAN+U relaxed it, with its middle held.", "The values leave out spin–orbit coupling.", "The remaining notes are on the crystal's structure and ground state.", "The gap in r²SCAN+U may be too narrow, but a U on Mo or W can also open a gap in a crystal that is really a metal.", "r²SCAN+U can choose the wrong magnetic order, or give one to a crystal that really has none.", "With a U, an order of the d orbitals can distort a crystal far more than it really does."], "caution": "Some of these results are doubtful; see the notes after them.", "values": {"mean_surface_energy_J_per_m2": null, "ionisation_energy_eV": null, "electron_affinity_eV": null}, "structure": {"cell": {"a": 4.763, "c": 9.396}, "sites": [["Ta", "2a", 0, 0, 0], ["Mo", "2a", 0, 0, 0.3331], ["Mo", "2a", 0, 0, 0.664], ["O", "4c", 0.1898, 0.1898, 0.1588], ["O", "4c", 0.2012, 0.2012, 0.8394], ["O", "4c", 0.2064, 0.2064, 0.4931]], "relaxed_in": "r²SCAN+U (U = 2.7 eV on Mo)", "starting_structure": "a calculated one from the Alexandria database", "slab": {"atoms": 54, "thickness_A": 12.7, "surface_cell": {"a": 4.76, "b": 10.53, "gamma": 90.0}}}, "ground_state": {"method": "r²SCAN+U", "program": "dft", "energy_above_hull_meV_per_atom": 16, "magnetic_order": "antiferromagnetic"}, "notes_on_the_results": {"notes": ["The slab, or the cell that it's set against, may not have kept the crystal's state of spins and orbitals. So its figures are unreliable, and none is given as a value.", "The remaining notes are on the crystal's structure and ground state.", "The crystal's relaxation began in space group P4_2/mnm with 18 atoms in the primitive cell, and didn't keep that symmetry.", "A U works against bonds between atoms of Mo or W, and favours moments in their place. In this crystal, atoms of Mo or W have moments, and their polyhedra share edges or faces. Not all such neighbours really bond. But if these do, their moments, their couplings and the gap may be false, and a form with shorter bonds may be more stable. An oxide may also seem much more stable than it is: of 36 with such moments, the U lowered the energy above the hull in 28, and by over 100 meV per atom in 11."], "on_the_method": {"known_error": "None applies, since it gives no value."}}, "run_times": {"this_property": ["The learned potential PET-OMat, first guess at the structure, which DFT may not use (18 atoms): 8 s on 4 vCPUs (Intel Xeon).", "The learned potential PET-OMat, screening and relaxations of candidate slabs, 4 runs: from 55 s (at most 96 atoms, 1 face) to 4.6 min (at most 96 atoms, 12 faces) on 16 vCPUs, summing to 9.2 min.", "r²SCAN+U relaxation in a fixed cell, 9 runs (spin-polarised): from 82 s (18 atoms, 144 k-points, 8 steps) to 18 min (90 atoms, 15 k-points, cell with vacuum, 13 steps) on 16 vCPUs (AMD EPYC), summing to 72 min.", "r²SCAN+U relaxation in a fixed cell (90 atoms, 32 k-points, spin-polarised, cell with vacuum, 8 steps): 13 min on 32 vCPUs (AMD EPYC).", "r²SCAN+U single point, 13 runs (spin-polarised): from 17 s (18 atoms, 150 k-points) to 14 min (90 atoms, 72 k-points, cell with vacuum) on 16 vCPUs (AMD EPYC), summing to 41 min.", "r²SCAN+U single point, 2 runs (90 atoms, 72 k-points, spin-polarised, cell with vacuum): 15 to 18 min each on 32 vCPUs (AMD EPYC).", "r²SCAN+U single point with band energies, 2 runs (90 atoms, bands at 22 k-points, spin-polarised, cell with vacuum): 6.5 min (18 k-points) and 19 min (72 k-points) on 16 vCPUs (AMD EPYC).", "r²SCAN+U single point with band energies, 2 runs (18 atoms, bands at 1 k-point, spin-polarised): 23 s (75 k-points) and 39 s (108 k-points) on 4 vCPUs (AMD EPYC).", "HSE06 single point with band energies (18 atoms, 75 k-points, bands at 4 k-points, spin-polarised): 2.5 min on 16 vCPUs (AMD EPYC).", "PBEsol+U single point, 2 runs (18 atoms, 18 k-points, spin-polarised): 8 to 14 s each on 4 vCPUs.", "PBEsol+U search for the lowest filling of the orbitals (18 atoms, 18 k-points, spin-polarised, light settings): 63 s on 4 vCPUs (Intel Xeon Platinum 8375C).", "HSE06 single point with band energies (18 atoms, 75 k-points, bands at 5 k-points, spin-polarised): 6.0 min on 16 vCPUs (AMD EPYC).", "HSE06 single point, unfinished (54 atoms, 8 k-points, spin-polarised, cell with vacuum): 20 h on 16 vCPUs (AMD EPYC).", "r²SCAN+U single point (90 atoms, 18 k-points, spin-polarised, cell with vacuum): 23 min on 16 vCPUs (AMD EPYC).", "HSE06 single point (54 atoms, 10 k-points, spin-polarised, cell with vacuum): 2.8 h on 16 vCPUs (AMD EPYC).", "Together these used 437 vCPU-hours.", "These runs were for 4 cuts of its faces together."]}}